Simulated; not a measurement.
{"formula": "NH4Fe(HAsO4)2", "space_group": "P-1", "property": "altermagnetism and spin splitting", "method": {"name": "r²SCAN+U (U = 2.5 eV on Fe)", "program": "dft", "known_error": "Its classing of a given order agreed with a second analysis for all 137 antiferromagnets in our tests, so it is as sure as the calculated order and structure."}, "notes": ["The remaining notes are on the crystal's structure and ground state.", "In our tests on oxides, the gap in r²SCAN with a U missed measured ones by 0.5 eV on average, and was about as often too wide as too narrow.", "r²SCAN+U can choose the wrong magnetic order, or give one to a crystal that really has none."], "structure": {"cell": {"a": 7.253, "b": 9.082, "c": 9.759, "alpha": 64.52, "beta": 71.25, "gamma": 70.15}, "sites": [["N", "1a", 0, 0, 0], ["N", "2i", 0.1035, 0.1561, 0.5368], ["H", "2i", 0.0491, 0.7939, 0.4368], ["H", "2i", 0.1345, 0.933, 0.0305], ["H", "2i", 0.0393, 0.1221, -0.0203], ["H", "2i", 0.1498, 0.1902, 0.4189], ["H", "2i", 0.0919, 0.7437, 0.7349], ["H", "2i", 0.1337, 0.0273, 0.591], ["H", "2i", 0.1784, 0.2006, 0.5779], ["H", "2i", 0.2239, 0.5492, 0.3041], ["H", "2i", 0.3999, 0.968, 0.7709], ["Fe", "1h", 0.5, 0.5, 0.5], ["Fe", "2i", 0.2994, 0.2733, 0.0579], ["As", "2i", 0.0445, 0.4347, 0.7853], ["As", "2i", 0.406, 0.6521, 0.7754], ["As", "2i", 0.4199, 0.8738, 0.2348], ["O", "2i", 0.0721, 0.3717, 0.21], ["O", "2i", 0.0886, 0.2771, 0.955], ["O", "2i", 0.1006, 0.6351, 0.2714], ["O", "2i", 0.2052, 0.7994, 0.6974], ["O", "2i", 0.2417, 0.054, 0.2113], ["O", "2i", 0.2585, 0.4477, 0.6554], ["O", "2i", 0.3106, 0.5075, 0.9332], ["O", "2i", 0.3334, 0.7278, 0.3988], ["O", "2i", 0.3742, 0.0922, 0.7391], ["O", "2i", 0.4259, 0.4174, 0.3619], ["O", "2i", 0.4709, 0.8216, 0.0788], ["O", "2i", 0.4952, 0.2325, 0.1849]], "relaxed_in": "r²SCAN+U (U = 2.5 eV on Fe)", "starting_structure": "a measured one from the Crystallography Open Database"}, "values": {"is_altermagnet": false, "largest_spin_moment_within_a_sphere_μB": 4.03}, "ground_state": {"method": "r²SCAN+U", "program": "dft", "energy_above_hull_meV_per_atom": 94, "magnetic_order": "antiferromagnetic"}, "notes_on_the_results": {"notes": ["In the calculated order, spins are parallel out to 4.83 Å, and opposed in all of the Fe2–Fe2 pairs at 4.91 Å and in all at 5.22 Å. An element's sites are numbered as they come in the structure. The real crystal's pattern can be another.", "It isn't an altermagnet, since a translation takes one spin's atoms to the other's, which makes the two spins' bands the same at every k-point. None of the orders that were searched is one."]}}